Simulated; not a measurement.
{"subject": "A step of wet etching: the Si–Ge bond of SiH₃–GeH₃, attacked in water by peracetic acid, as an oxidant, with 3 further water molecules", "context": "The cluster is a free molecule that stands for one site of SiGe, with no lattice to hold it. The etchant is met in mixtures of HF, H₂O₂ and acetic acid. Clusters and etchants are crossed systematically, so this needn't be a workable etch, and one step's rate isn't a film's etch rate.", "cluster_smiles": "[SiH3:1][GeH3:2]", "etchant_smiles": "[OH:3][O:4]C(C)=O", "numbered_atoms": "1 is the centre, 2 leaves it, and 3 or an atom like it attacks, and parts from 4. Protons on N, O, S and halogens are free to move, so the names are of the starting forms.", "total_charge": 0, "method": {"search": "A learned potential (OrbMol-v2), with a correction for the solvent that we fitted to DFT, searched at random for the complexes, intermediates and saddles, with protons passing directly or by way of the other molecules. It kept only paths on which the named etchant breaks the named bond, though a water may bind the centre too, and which leave the cluster's other bonds whole. So an attack by another of the molecules, on another bond or on a capping group may be faster. Most of that search ran on a quicker network that we taught to copy the potential, which then refined the lowest. All structures are closed shells, so no path by way of radicals, or of the solid's own electrons and holes, was searched.", "structures_and_vibrations": "B3LYP-D4 in PySCF, in a C-PCM continuum of water with SMD's radii (but at least 2 Å for metals), then converged the lowest candidates, followed each saddle downhill to both its ends by relaxations in short steps, and gave the vibrations, by differences of its forces. Its basis is def2-SVP on H to F, and def2-TZVP on heavier atoms without the main groups' f functions, with diffuse functions on N, chalcogens and halogens. Every structure, vibration and energy here is from DFT or beyond. ", "energies": "Final energies are single points by PySCF, in the def2-TZVPD basis with density fitting, in SMD's continuum of water at 25 °C, with SMD18's radii for Br and I and at least 2 Å for each metal. Elements past Kr have def2's scalar-relativistic core potentials, and there is no other relativity, no spin–orbit coupling and no counterpoise correction. The second continuum is C-PCM, with 1.2 times the van der Waals radii (1.32 Å for H, and at least 2.4 Å for metals) and no surface tensions. The values in a vacuum are on the same structures. There most ions with two or more negative charges don't bind their last electrons, which only the basis holds in. CCSD(T) is a composite estimate of its basis limit in a vacuum, with ωB97M-V's solvation energy added: Hartree–Fock in quadruple zeta, MP2's correlation extrapolated from triple and quadruple zeta (both by PySCF), and Psi4's DLPNO-CCSD(T) less its local MP2 in triple zeta, with its normal cut-offs, but for a tight one on pairs and looser ones on triples. The bases are jun-cc-pV(n+d)Z for H, B to F and Al to Cl, cc-pwCVnZ for the d block, and aug-cc-pwCVnZ less its highest diffuse shell for the heavier p block, with core potentials from Cu on. The d block's outer cores and the heavier p block's d shells are correlated, and other cores are frozen. On 14 small reactions of ours, the local approximation was 0.014 eV (0.6% of their mean size) from canonical CCSD(T) on average, and at most 0.04 eV (3%), and bound every complex a little too weakly.", "charges_and_bond_orders": "Charges, Wiberg's bond orders (both in intrinsic atomic orbitals) and frontier levels are ωB97M-V's in SMD. Atoms are numbered by their lines in that point's own structure, and angles are in degrees.", "free_energies": "A free energy adds to each method's energy the zero-point and thermal terms of a rigid rotor and harmonic oscillator, with Grimme's free-rotor entropy for soft modes, at 1 mol/L. Each state is the lowest arrangement that was found for it, with no symmetry number or entropy of conformers, so values are for one bond. Changes of conformer and of hydrogen bonds, the moves of protons away from an intermediate's centre or within the reactants' and products' complexes, and a metal's uptake of water are all taken to be fast.", "barriers_and_rates": "The barrier is the largest rise in free energy along the path, from the separate reactants, their complex, or any intermediate that is reached before that rise's top. B3LYP-D4, with estimated thermal terms, judges which minima off the path are so reached. But where such a minimum seemed deep enough to raise the barrier, and its way in lay within about 30 kJ/mol of that top, ωB97M-V at 25 °C settles it for all methods. Every method's barrier is along the path that is lowest by ωB97M-V, which needn't be its own lowest. Rates are Eyring's, with no tunnelling or recrossing. The continuum is that of pure water at 25 °C at every temperature, which is a rough stand-in for a hot or concentrated bath, and its own entropy is counted in the energy. Bringing molecules together costs a gas's entropy here, so a barrier from the separate reactants probably grows too fast with temperature, by roughly 15 kJ/mol in 100 K, and these rates give no reliable activation energy."}, "known_errors": "These calculations missed their check against measurements, in every method. On 31 measured rates of molecules in water, ωB97M-V's barriers are 13 kJ/mol (17%) off on average, which is over a hundredfold in rate. It orders 49 of 53 clearly different pairs of molecules' rates rightly, but its differences are about as far off as the measured ones are large. Against 19 etch rates of Si, Ge and their compounds, each taken as one site's barrier, it's 27 kJ/mol (30%) off, and orders only 16 of 21 clear pairs rightly, so it doesn't predict selectivities. Its 22 activation energies are 30 kJ/mol (51%) too low on average. No molecule tested an oxidation, fluoride's attack on Si, or any bond of Si or Ge but Si–O, and nothing tested HfO₂, ZrO₂, a low-k film or any III–V compound but AlN. For bonds of Ge, ωB97M-V rightly makes SiGe slower than Si in TMAH, but with a barrier 40 kJ/mol (46%) too high. That of Ge in H₂O₂ is 57 (83%) too high, which wrongly makes it slower than Si there, though it really etches far faster. In our oxidations by peroxides, ωB97M-V is on average 14 kJ/mol (about 12% of the barrier) above CCSD(T) at 100 highest saddles whose O–O is over 1.7 Å, by up to 49, but on average level with it at 292 shorter ones. So a barrier with a long O–O is probably too high, and its choice between two mechanisms with unlike O–O lengths is unreliable. The products' complex is the lowest oxidised form that was found, which may lie further steps beyond the last saddle. In our own tests, three new searches in place of the one, with an earlier and less thorough way of following them up, moved 102 barriers by 4 kJ/mol (6%) on average, 13 of them by over 10, and by at most 26. Converging and vibrating the structures again in a triple-zeta basis on every atom moved 21 smaller cases' barriers by 1.2 kJ/mol (1.4%) on average, and by at most 4. The forces leave out the grid's response. Adding it, on a finer grid, moved 34 structures' free energies by 0.3 kJ/mol on average (0.4% of a typical barrier), and by at most 3.", "separate_reactants": {"about": "The zero of every level is the cluster alone at 1 mol/L, and the etchant together with its waters at 1 mol/L, each in the continuum.", "cluster": {"centre": "Si1", "centre's_charge": 0.43, "centre's_neighbours": [{"atoms": "Si1–Ge2", "group": "GeH₃, which leaves", "length_ang": 2.39, "bond_order": 1.01, "charge": 0.23}, {"atoms": "Si1–H3", "group": "H", "length_ang": 1.486, "bond_order": 0.96, "charge": -0.13, "angle_from_the_leaving_atom": 110}, {"atoms": "Si1–H4", "group": "H", "length_ang": 1.486, "bond_order": 0.96, "charge": -0.13, "angle_from_the_leaving_atom": 110}, {"atoms": "Si1–H5", "group": "H", "length_ang": 1.486, "bond_order": 0.96, "charge": -0.13, "angle_from_the_leaving_atom": 110}], "highest_filled_eV": -10.049, "lowest_empty_eV": 1.314}, "etchant_with_its_waters": {"molecules": "C₂H₄O₃ + 3 H₂O", "highest_filled_eV": -11.032}}, "mechanism": "oxidation in one step", "lowest_path_found": [{"point": "the reactants' complex", "molecules": "C₂H₄O₃ + GeSiH₆ + 3 H₂O", "free_energy_at_25_C_kJ_per_mol": {"ωB97M-V": 23.5, "PBE0-D3(BJ)": 22.9, "r²SCAN-D4": 24.4, "LC-ωPBE-D3(BJ)": 22.2, "ωB97M-V in C-PCM": 36.6}, "energy_without_thermal_terms_by_ωB97M-V_kJ_per_mol": -27.8, "centre": "Si1", "centre's_charge": 0.43, "centre's_neighbours": [{"atoms": "Si1–Ge2", "group": "GeH₃, which leaves", "length_ang": 2.389, "bond_order": 1.01, "charge": 0.22}, {"atoms": "Si1–H11", "group": "H", "length_ang": 1.488, "bond_order": 0.96, "charge": -0.13, "angle_from_the_leaving_atom": 109}, {"atoms": "Si1–H12", "group": "H", "length_ang": 1.484, "bond_order": 0.96, "charge": -0.13, "angle_from_the_leaving_atom": 111}, {"atoms": "Si1–H13", "group": "H", "length_ang": 1.485, "bond_order": 0.96, "charge": -0.13, "angle_from_the_leaving_atom": 111}]}, {"point": "saddle 1", "what": "Between the two ends of its descents, Si1–O3 forms, Ge2–O3 forms, Si1–Ge2 breaks, O3–O4 breaks and H26 moves from O3 to O10.", "unstable_mode_per_cm": "510i", "that_mode_mostly_changes": ["O3–O4", "Ge2–O3", "Si1–O3"], "free_energy_at_25_C_kJ_per_mol": {"ωB97M-V": 114.9, "PBE0-D3(BJ)": 100.8, "r²SCAN-D4": 73.4, "LC-ωPBE-D3(BJ)": 133.1, "ωB97M-V in C-PCM": 129.5}, "energy_without_thermal_terms_by_ωB97M-V_kJ_per_mol": 66.6, "centre": "Si1", "centre's_charge": 0.65, "centre's_neighbours": [{"atoms": "Si1–Ge2", "group": "GeH₃, which leaves", "length_ang": 2.492, "bond_order": 0.75, "charge": 0.17}, {"atoms": "Si1–O3", "group": "O(O)", "length_ang": 1.849, "bond_order": 0.41, "charge": -0.53, "hydrogen_bonds_accepted": 1, "angle_from_the_leaving_atom": 73}, {"atoms": "Si1–H11", "group": "H", "length_ang": 1.493, "bond_order": 0.91, "charge": -0.18, "angle_from_the_leaving_atom": 122}, {"atoms": "Si1–H12", "group": "H", "length_ang": 1.493, "bond_order": 0.92, "charge": -0.18, "angle_from_the_leaving_atom": 123}, {"atoms": "Si1–H13", "group": "H", "length_ang": 1.539, "bond_order": 0.8, "charge": -0.25, "angle_from_the_leaving_atom": 86}], "other_changing_bonds": [{"atoms": "Ge2–O3", "length_ang": 2.647, "bond_order": 0.15}, {"atoms": "O3–O4", "length_ang": 1.614, "bond_order": 0.76}, {"atoms": "O3–H26", "length_ang": 1.554, "bond_order": 0.17}, {"atoms": "O10–H26", "length_ang": 1.026, "bond_order": 0.66}]}, {"point": "the products' complex", "molecules": "C₂H₄O₂ + GeSiH₆O + 3 H₂O", "free_energy_at_25_C_kJ_per_mol": {"ωB97M-V": -412.1, "PBE0-D3(BJ)": -393.0, "r²SCAN-D4": -395.9, "LC-ωPBE-D3(BJ)": -408.5, "ωB97M-V in C-PCM": -400.9}, "energy_without_thermal_terms_by_ωB97M-V_kJ_per_mol": -466.4, "centre": "Si1", "centre's_charge": 1.01, "centre's_neighbours": [{"atoms": "Si1–Ge2", "group": "GeH₃(O), which leaves", "length_ang": 3.194, "bond_order": 0, "charge": 0.82}, {"atoms": "Si1–O3", "group": "O(Ge)", "length_ang": 1.649, "bond_order": 0.75, "charge": -0.96, "hydrogen_bonds_accepted": 1}, {"atoms": "Si1–H11", "group": "H", "length_ang": 1.486, "bond_order": 0.9, "charge": -0.18}, {"atoms": "Si1–H12", "group": "H", "length_ang": 1.483, "bond_order": 0.91, "charge": -0.18}, {"atoms": "Si1–H13", "group": "H", "length_ang": 1.482, "bond_order": 0.92, "charge": -0.17}]}], "barrier": {"at_25_C_kJ_per_mol": {"ωB97M-V": 114.9, "PBE0-D3(BJ)": 100.8, "r²SCAN-D4": 73.4, "LC-ωPBE-D3(BJ)": 133.1, "ωB97M-V in C-PCM": 129.5}, "range_over_the_methods_kJ_per_mol": 59.7, "that_range_as_percent_of_ωB97M-V's_barrier": 52, "by_ωB97M-V_it_runs": "from the separate reactants to saddle 1", "its_parts_by_ωB97M-V_kJ_per_mol": {"energy_in_a_vacuum": 103.1, "the_continuum": -36.6, "zero_point_energy": 0.5, "thermal_enthalpy": 0.4, "minus_T_times_entropy": 47.5}, "the_same_rise_by_the_structures'_B3LYP-D4_kJ_per_mol": 103.0}, "rates": [{"celsius": 25, "barrier_by_ωB97M-V_kJ_per_mol": 114.9, "log10_of_the_rate_per_second_with_1_mol_per_L_of_etchant": {"ωB97M-V": -7.3, "PBE0-D3(BJ)": -4.9, "r²SCAN-D4": -0.1, "LC-ωPBE-D3(BJ)": -10.5, "ωB97M-V in C-PCM": -9.9}, "log10_of_the_dilute_rate_constant_from_the_separate_reactants_by_ωB97M-V_L_per_mol_s": -7.3}, {"celsius": 80, "barrier_by_ωB97M-V_kJ_per_mol": 124.2, "log10_of_the_rate_per_second_with_1_mol_per_L_of_etchant": {"ωB97M-V": -5.5, "PBE0-D3(BJ)": -3.4, "r²SCAN-D4": 0.6, "LC-ωPBE-D3(BJ)": -8.2, "ωB97M-V in C-PCM": -7.7}}], "net_reaction": {"about": "That bond's reaction with the neutral reagent, between separate molecules in the continuum with no explicit water, each at 1 mol/L but for water, which is pure. The path's own products may differ from these, as by taking up water. Against eight measured equilibria, ωB97M-V's net reactions are 28 kJ/mol (109%) too favourable for the four in which HF replaces a borate's OH, and 6 (47%) off on average for the rest.", "smiles": "CC(=O)OO + [SiH3][GeH3] >> CC(=O)O + [SiH3][O][GeH3]", "free_energy_at_25_C_kJ_per_mol": {"ωB97M-V": -430.6, "PBE0-D3(BJ)": -406.8, "r²SCAN-D4": -410.4, "LC-ωPBE-D3(BJ)": -424.8, "CCSD(T)": -434.7, "ωB97M-V in C-PCM": -425.8}, "energy_without_thermal_terms_by_ωB97M-V_kJ_per_mol": -435.8}, "starts_in_the_search": 7125, "series": ["Si–GeH₃, with H or GeH₃ on the centre, in which what changes is the number of GeH₃ groups on the centre", "Si–GeH₃, with H or OH on the centre, in which what changes is the number of OH groups on the centre", "Si–GeH₃, with H or F on the centre, in which what changes is the number of F groups on the centre", "MH₃–M′H₃, in which what changes is the elements M and M′", "SiH₃–GeH₃ with each etchant"], "structures_ang": {"the separate cluster": ["Si -0.064 -1.006 -0.659", "Ge 0.063 0.990 0.649", "H -1.444 -1.201 -1.174", "H 0.865 -0.924 -1.816", "H 0.305 -2.189 0.162", "H -0.323 2.220 -0.197", "H 1.495 1.201 1.182", "H -0.896 0.911 1.854"], "the reactants' complex": ["Si 2.469 0.990 -0.579", "Ge 0.478 1.384 -1.840", "O -2.131 -1.189 1.368", "O -2.044 0.230 1.526", "C -0.798 0.659 1.826", "C -0.793 2.137 2.064", "O 0.166 -0.074 1.906", "O -2.279 -1.402 -1.232", "O 0.766 -2.623 0.927", "O 0.156 -2.477 -1.729", "H 3.648 1.322 -1.423", "H 2.575 -0.432 -0.170", "H 2.507 1.850 0.631", "H -0.796 1.202 -0.998", "H 0.407 0.416 -3.039", "H 0.484 2.825 -2.393", "H -2.202 -1.274 0.356", "H -0.642 2.306 3.143", "H -1.732 2.609 1.749", "H 0.059 2.574 1.525", "H -2.279 -0.503 -1.597", "H -1.393 -1.777 -1.487", "H 1.718 -2.653 1.105", "H 0.470 -1.763 1.298", "H 0.464 -2.528 -0.788", "H 0.722 -1.810 -2.147"], "saddle 1": ["Si 0.806 0.704 2.314", "Ge -0.800 -1.201 2.280", "O 0.087 0.653 0.611", "O 0.553 1.849 -0.368", "C -0.390 2.203 -1.216", "C 0.027 3.377 -2.068", "O -1.485 1.657 -1.321", "O -1.508 -0.964 -2.287", "O 1.132 -3.504 0.007", "O 0.728 -1.188 -1.066", "H 0.367 2.111 2.549", "H 2.221 0.597 1.849", "H 1.054 0.320 3.784", "H -1.802 -0.876 3.419", "H -1.640 -1.660 1.065", "H 0.005 -2.444 2.751", "H -0.151 -1.221 -1.598", "H -0.044 3.079 -3.125", "H 1.044 3.720 -1.842", "H -0.690 4.195 -1.895", "H -2.204 -1.515 -1.893", "H -1.674 -0.056 -1.949", "H 2.075 -3.738 0.018", "H 0.862 -3.509 0.941", "H 0.885 -2.096 -0.626", "H 0.543 -0.494 -0.333"], "the products' complex": ["Si -1.941 -1.642 1.104", "Ge -0.402 -1.488 -1.691", "O -1.624 -1.046 -0.400", "O 2.425 0.466 -0.037", "C 1.849 0.090 0.986", "C 2.355 -1.034 1.842", "O 0.729 0.626 1.424", "O -0.284 2.562 0.039", "O 1.643 2.313 -1.922", "O -2.607 1.471 -0.932", "H -3.049 -2.630 1.037", "H -0.744 -2.311 1.670", "H -2.356 -0.516 1.974", "H 0.774 -2.144 -0.958", "H -1.124 -2.453 -2.642", "H -0.049 -0.152 -2.350", "H 1.955 1.620 -1.292", "H 3.332 -1.382 1.487", "H 1.629 -1.862 1.803", "H 2.423 -0.706 2.890", "H 0.303 2.616 -0.751", "H 0.370 1.384 0.833", "H 1.281 1.817 -2.672", "H -2.343 0.538 -0.754", "H -1.153 2.238 -0.306", "H -3.389 1.623 -0.380"]}, "run_times": ["search by a learned potential (OrbMol-v2) plus a model of solvation (26 atoms): 864 s on 32 vCPUs (AMD EPYC).", "convergence of saddles, with the descents to their ends, by B3LYP-D4 in C-PCM water, in PySCF, 3 runs (26 atoms): 847 to 1,510 s each on 8 vCPUs (AMD EPYC).", "relaxation of the lowest candidates by B3LYP-D4 in C-PCM water, in PySCF, 2 runs (26 atoms): 393 to 436 s each on 8 vCPUs (AMD EPYC, Intel Xeon).", "vibrations by B3LYP-D4 in C-PCM water, in PySCF, 4 runs (18 to 26 atoms): 214 to 827 s each on 16 vCPUs (AMD EPYC, Intel Xeon).", "search by a learned potential (OrbMol-v2) plus a model of solvation, 4 runs (8 to 9 atoms): 20 to 279 s each on 4 vCPUs (AMD EPYC).", "relaxation of the lowest candidates by B3LYP-D4 in C-PCM water, in PySCF, 5 runs (8 to 18 atoms): 14 to 246 s each on 4 vCPUs (AMD EPYC).", "vibrations by B3LYP-D4 in C-PCM water, in PySCF, 4 runs (8 to 9 atoms): 50 to 80 s each on 4 vCPUs (AMD EPYC).", "search by a learned potential (OrbMol-v2) plus a model of solvation (18 atoms): 634 s on 16 vCPUs (AMD EPYC).", "def2-TZVPD single points in PySCF, in four functionals in SMD water, and in ωB97M-V also in C-PCM and a vacuum, 8 runs (8 to 26 atoms): 44 to 927 s each on 4 vCPUs (AMD EPYC, Intel Xeon)."]}